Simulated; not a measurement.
{"formula": "Na3V5O14", "space_group": "P31m", "property": "relaxed structure and formation energy", "method": {"name": "r²SCAN", "program": "dft", "known_error": "On oxides and halides in our tests, it missed measured formation enthalpies by 0.07 eV per atom and volumes by 1% on average. Its competing phases and elements may have used any of our builds. Put on one zero, their energies agreed within 0.13 meV per atom in nine of ten, but about one magnetic run in fifty ended in another state."}, "notes": ["A learned potential took the relaxation's first steps, and DFT finished it. No distortion of lower symmetry was looked for, except any that an order of spins or orbitals brings, so the crystal may be unstable against one.", "The hull is built from a list of measured and predicted phases of these elements, in the same method. Most of those were relaxed by a learned potential and then loosely by DFT, which in a few left the potential's cell as it was.", "In our tests the cohesive energies of 22 transition metals missed by 0.4 eV per atom on average, and a compound carries its elements' errors in proportion.", "A label such as V1 counts that element's sites, in the structure's order.", "The formation energy is relative to bcc Na, bcc V and O₂ molecules.", "Our list of phases has no other structure of this formula, so none was compared.", "In a chromate or an alkali metal's vanadate, the gap in r²SCAN can be too wide, as four were by 15 to 23% in our tests."], "values": {"formation_energy_eV_per_atom": -2.451, "energy_above_hull_meV_per_atom": 51, "cohesive_energy_eV_per_atom": 5.47, "band_gap_eV": 2.52, "gap_is_direct": false, "least_direct_gap_eV": 2.56, "density_g_per_cm3": 2.96, "volume_Å3_per_atom": 13.98, "magnetic_order": "none", "dimensions_of_bonding": 3, "is_polar": true, "nearest_neighbours_Å": {"V–O": 1.59, "Na–O": 2.49}, "neighbours": {"Na": "7 O at 2.49 to 2.88 Å [3 more O at 3.34 to 3.35 Å]", "V1": "4 O (1 at 1.63 and 3 at 1.73 Å) [VO₄ tetrahedron]", "V2": "5 O (1 at 1.59, 2 at 1.81 and 2 at 1.92 Å) [VO₅ square pyramid]", "O1": "1 V at 1.63 Å and 3 Na at 2.88 Å", "O2": "2 V at 1.81 Å (136° apart) and 1 Na at 2.49 Å", "O3": "1 V at 1.59 Å", "O4": "2 V at 1.73 and 1.92 Å (141° apart) and 2 Na at 2.55 and 2.69 Å"}, "shortest_distances_of_other_pairs_Å": {"Na–V": 3.24, "V–V": 3.36}, "lowest_mixture_of_other_formulas": [{"formula": "NaV3O8", "space_group": "P2_1/m", "share_of_atoms": 0.545, "formation_energy_eV_per_atom": -2.503, "structure_is_from": "the Materials Project"}, {"formula": "NaVO3", "space_group": "C2/c", "share_of_atoms": 0.455, "formation_energy_eV_per_atom": -2.502, "structure_is_from": "the Materials Project"}], "energy_above_that_mixture_meV_per_atom": 51}, "structure": {"cell": {"a": 8.621, "c": 4.78}, "sites": [["Na", "3c", 0.4094, 0, 0], ["V", "2b", "1/3", "2/3", 0.4016], ["V", "3c", 0.775, 0, 0.3899], ["O", "2b", "1/3", "2/3", 0.7421], ["O", "3c", 0.172, 0, 0.2971], ["O", "3c", 0.7667, 0, 0.7223], ["O", "6d", 0.1666, 0.7027, 0.2709]], "relaxed_in": "r²SCAN", "before_relaxation": {"source": "a guess, made by putting other elements into another crystal's structure, and relaxing or resizing it with learned potentials", "space_group": "P31m", "cell": {"a": 8.631, "c": 4.918}, "sites": [["Na", "3c", 0.4106, 0, 0], ["V", "2b", "1/3", "2/3", 0.3836], ["V", "3c", 0.7751, 0, 0.3685], ["O", "2b", "1/3", "2/3", 0.7185], ["O", "3c", 0.1714, 0, 0.2751], ["O", "3c", 0.7653, 0, 0.695], ["O", "6d", 0.1688, 0.7055, 0.2514]]}}, "notes_on_the_results": {"notes": ["Through its 7 O, Na shares edges with 4 Na and 5 V, and corners with 2 V. Through its 4 O, V1 shares edges with 3 Na, and corners with 3 Na and 3 V (V–O–V 141°). Through its 5 O, V2 shares edges with 3 Na, and corners with 4 V (V–O–V 136 to 141°).", "The relaxed crystal is itself among the listed phases, one built by analogy with a form of K₃V₅O₁₄.", "No moments survive from a start with parallel spins.", "The band gap is indirect, from L to Γ. The least direct gap lies at Γ."]}, "run_times": {"relaxation_and_ground_state": ["The learned potential PET-OMat, first guess at the structure, which DFT may not use (22 atoms): 9 s on 4 vCPUs (AMD EPYC).", "r²SCAN single point (22 atoms, 45 k-points, spin-polarised): 39 s on 4 vCPUs (Intel Xeon).", "r²SCAN relaxation, 2 runs (22 atoms): 14 s (45 k-points, 9 steps) and 20 s (200 k-points, 2 steps) on 16 vCPUs (Intel Xeon).", "r²SCAN single point with band energies, 2 runs (22 atoms, 45 k-points): 9 s (bands at 52 k-points) and 14 s (bands at 30 k-points) on 16 vCPUs (Intel Xeon).", "Together these used 18 vCPU-minutes."]}}